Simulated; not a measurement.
{"formula": "Li2C2", "space_group": "Immm", "property": "orbital make-up of the electronic states", "method": {"name": "r²SCAN, with Löwdin's projections of the states", "program": "our DFT code", "known_error": "In our tests on 61 crystals, our DFT code and VASP agreed within 0.05 eV on a centre and 1 point on a share nine times in ten, but another choice of orbitals often changes a share by 10 to 60% of itself, and typically moves a centre by 0.1 eV, or by 0.3 for an early metal's d and 0.7 for a metal's p."}, "notes": ["Our DFT code projects the states on free atoms' orbitals, made orthogonal by Löwdin's method, and our own script averages over energy, so counts and shares are approximate.", "A shell's centre is the mean energy of the middle 80% of its filled states, over all its element's atoms, and its marks are the means around their 10% and 90% points. Its count includes its share of the bonds, so a formally empty shell has one too.", "Energies are from the valence-band top, and states are counted down to −17 eV. A shell may have gaps between its marks, so its centre is a mean and needn't be a level. Weight in a distant band can pull a mark far out, and the centre too.", "The shares of the highest filled and the lowest empty state are means over any states that are degenerate with them. Those within 0.3 eV can differ, since a flatter band nearby can outweigh that state.", "The rest of the states lies in shells that aren't named, such as most elements' outer s, or in no orbital, as between the atoms. Most metals' empty p shells aren't projected on, so their neighbours' counts and shares take in part of that weight.", "The remaining notes are on the crystal's structure and ground state.", "The gap in r²SCAN is typically 20 to 30% too narrow, by our tests."], "values": {"filled_shells": {"C 2p": {"electrons_per_atom": 3.3, "centre_eV": -1.6, "lower_mark_eV": -6.4, "upper_mark_eV": -0.3}}, "shares_within_0.3_eV_of_the_valence_band_top_percent": {"C 2p": 73, "the rest": 27}, "shares_within_0.3_eV_of_the_conduction_band_bottom_percent": {"C 2p": 80, "the rest": 20}, "shares_of_the_highest_filled_state_percent": {"C 2p": 71, "the rest": 29}, "shares_of_the_lowest_empty_state_percent": {"C 2p": 85, "the rest": 15}}, "structure": {"cell": {"a": 3.611, "b": 4.822, "c": 5.358}, "sites": [["Li", "4i", 0, 0, 0.2387], ["C", "4g", 0, 0.3705, 0]], "relaxed_in": "r²SCAN", "starting_structure": "a measured one from the Crystallography Open Database"}, "ground_state": {"method": "r²SCAN", "program": "our DFT code", "energy_above_hull_meV_per_atom": 11, "magnetic_order": "none"}, "run_times": {"this_property": ["Our DFT code, r²SCAN single point with density of states (4 atoms, 9×9×9 k-mesh, 19×19×19 k-mesh for the density of states): 6 s on 4 vCPUs (AMD EPYC)."]}}